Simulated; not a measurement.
{"formula": "SrB4Se7", "space_group": "Pmn2_1", "property": "Bader charges", "method": {"name": "r²SCAN, with Bader's analysis of the density", "program": "our DFT code", "known_error": "In our tests on over 100 crystals, our DFT code's and VASP's mean charges of an element differed by 0.01 e in the median, and by about 0.3 e at most, in perchlorates, where our DFT code's match a calculation with all the electrons."}, "notes": ["Sites are numbered by element in the order of the structure's list, and are given only where an element's atoms differ by 0.05 e or more.", "A Bader charge is not an oxidation state: in a salt it's usually smaller, and in an alloy it also counts how the atoms share the space.", "Our own script averages the atoms' charges, and gives any maximum of the density on a bond between two like atoms of a non-metal or metalloid to those atoms.", "The remaining notes are on the crystal's structure and ground state.", "The gap in r²SCAN is typically 20 to 30% too narrow, by our tests."], "values": {"mean_charges_e": {"Sr": 1.58, "B": 0.8, "Se": -0.68}, "charges_of_unlike_sites_e": {"Se1": -0.7, "Se2": -0.73, "Se3": -0.72, "Se4": -0.59}, "mean_basin_volumes_Å3": {"Sr": 20.4, "B": 6.9, "Se": 26.3}}, "structure": {"cell": {"a": 14.033, "b": 5.852, "c": 5.651}, "sites": [["Sr", "2a", 0, 0.1827, 0], ["B", "4b", 0.1233, 0.6714, 0.3866], ["B", "4b", 0.2479, 0.1746, 0.404], ["Se", "2a", 0, 0.8257, 0.5067], ["Se", "4b", 0.1227, 0.3334, 0.483], ["Se", "4b", 0.1237, 0.7122, 0.024], ["Se", "4b", 0.2429, 0.8363, 0.524]], "relaxed_in": "r²SCAN", "starting_structure": "a calculated one from the Alexandria database"}, "ground_state": {"method": "r²SCAN", "program": "our DFT code", "energy_above_hull_meV_per_atom": 40, "magnetic_order": "none"}, "run_times": {"this_property": ["Our DFT code, r²SCAN single point with Bader charges (24 atoms, 80 k-points): 76 s on 4 vCPUs (AMD EPYC)."]}}